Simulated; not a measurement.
{"formula": "TiFeCo2Ir2Al2", "space_group": "P-4m2", "property": "electric field gradients and quadrupole couplings", "method": {"name": "r²SCAN", "program": "dft", "known_error": "These runs use the DFT code's usual PAW data, as the ground state did."}, "notes": ["The gradients are for atoms at rest. Vzz is the tensor's principal value of largest size. A coupling is the size of eQVzz/h, for the isotope's tabulated quadrupole moment Q (Stone, IAEA, INDC(NDS)-0833, 2021). A site's number counts its element's sites in the structure's order.", "Spin–orbit coupling is left out, which can move the gradients at and beside Ir. In our tests it moved some heavy elements' by next to nothing, and Bi's in Bi₂Se₃ by over half.", "The gradients are those of the magnetic state, whose order, uneven filling of the orbitals or slight distortion can give a site a gradient or an asymmetry that the structure's symmetry forbids. Where it makes a site's atoms differ, the largest is given. An NQR line leaves out the hyperfine field of that order, which would split it.", "The remaining notes are on the crystal's structure and ground state.", "r²SCAN puts the magnetic metals Cr, Fe and Co too low in energy beside many of their compounds, so one that has been made can seem unstable, most of all where that element is among its competing phases.", "r²SCAN can give a metal moments that are too large, or that the real one lacks, and can choose the wrong order."], "caution": "Some of these results are doubtful; see the notes after them.", "structure": {"cell": {"a": 4.206, "c": 5.913}, "sites": [["Ti", "1a", 0, 0, 0], ["Fe", "1c", 0.5, 0.5, 0.5], ["Co", "2g", 0, 0.5, 0.2607], ["Ir", "2g", 0, 0.5, 0.7496], ["Al", "1b", 0.5, 0.5, 0], ["Al", "1d", 0, 0, 0.5]], "relaxed_in": "r²SCAN", "starting_structure": "a calculated one from the Open Quantum Materials Database"}, "values": {"sites": {"Ti": {"Vzz_1e21_V_per_m2": -0.15, "asymmetry": 0.0, "isotope": "49Ti", "quadrupole_coupling_size_MHz": 0.925, "highest_NQR_line_MHz": 0.198}, "Fe": {"Vzz_1e21_V_per_m2": 0.16, "asymmetry": 0.0}, "Co": {"Vzz_1e21_V_per_m2": -0.24, "asymmetry": 0.45, "isotope": "59Co", "quadrupole_coupling_size_MHz": 2.48, "highest_NQR_line_MHz": 0.521}, "Ir": {"Vzz_1e21_V_per_m2": -5.15, "asymmetry": 0.97, "Vzz_axis": "at right angles to c", "isotope": "191Ir", "quadrupole_coupling_size_MHz": 102, "highest_NQR_line_MHz": 58.2}, "Al1": {"Vzz_1e21_V_per_m2": 0.58, "asymmetry": 0.0, "isotope": "27Al", "quadrupole_coupling_size_MHz": 2.07, "highest_NQR_line_MHz": 0.62}, "Al2": {"Vzz_1e21_V_per_m2": -0.5, "asymmetry": 0.0, "isotope": "27Al", "quadrupole_coupling_size_MHz": 1.76, "highest_NQR_line_MHz": 0.529}}}, "ground_state": {"method": "r²SCAN", "program": "dft", "energy_above_hull_meV_per_atom": 38, "magnetic_order": "ferromagnetic"}, "notes_on_the_results": {"notes": ["By Löwdin's projections in the DFT code, Ir's d orbitals hold 8.14 electrons, and dxy + dx²−y² − (dxz + dyz)/2 − dz² is −0.03, with z along the axis of Vzz. These counts move charge from anions to cations, so they compare only between sites with like neighbours, and to about 0.03 electron. A positive imbalance makes Vzz more positive, but uneven p orbitals, which aren't counted, often outweigh it.", "The gradient at Ir is less sure than the known error says.", "At Ti, Fe, Co, Al1 and Al2, a coarser mesh of k-points may change the gradient by up to a quarter, or by 0.04 × 10²¹ V/m² where it is small.", "Where the asymmetry is near 1, Vzz's sign and axis say little."]}, "run_times": {"this_property": ["r²SCAN single point with electric field gradients (8 atoms, 3,872 k-points, spin-polarised): 56 s on 16 vCPUs (Intel Xeon).", "r²SCAN single point with electric field gradients on a coarser k-mesh as a check (8 atoms, 1,694 k-points, spin-polarised): 84 s on 4 vCPUs (Intel Xeon).", "r²SCAN single point (8 atoms, 810 k-points, spin-polarised): 1.9 min on 4 vCPUs (AMD EPYC).", "Together these used 28 vCPU-minutes."]}}